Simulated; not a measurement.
{"formula": "ZnScInS4", "space_group": "Imma", "property": "surface energy and band edges", "of": {"face": "(0 1 1)", "termination": "half a plane of In, with Zn at 0.75 Å beneath it as cut"}, "method": {"name": "r²SCAN on a slab, with HSE06 for the band edges that are marked so", "program": "dft", "known_error": "In our tests on ten faces, ionisation energies were on average 0.4 eV off in HSE06 and 0.8 in r²SCAN, and up to 1.1 and 1.7 too low (MgO), and seven faces' affinities 0.3 and 0.4 eV off on average, and up to 0.9 and 1.2; the surface energy is untested."}, "notes": ["The band edges are the crystal's own, and leave out the face's states in the gap.", "The cut leaves half of one plane on each side, and a face that ends in a whole plane can have very different values.", "The cut breaks 6.2 In–S (2.61 to 2.65 Å) and 4.1 Zn–S (2.36 Å) bonds per nm², for the two new faces together.", "The slab is bare and stoichiometric. A learned potential (PET-OMat) chose its cut and starting positions, from which r²SCAN relaxed it, with its middle held. A reconstruction may have been missed.", "The remaining notes are on the crystal's structure and ground state.", "The gap in r²SCAN is typically 20 to 30% too narrow, by our tests."], "caution": "Some of these results are doubtful; see the notes after them.", "structure": {"cell": {"a": 7.419, "b": 7.496, "c": 10.636}, "sites": [["Zn", "4e", 0, 0.25, 0.6273], ["Sc", "4c", 0.25, 0.25, 0.25], ["In", "4a", 0, 0, 0], ["S", "8h", 0, 0.0109, 0.2492], ["S", "8i", 0.2438, 0.25, 0.0062]], "relaxed_in": "r²SCAN", "starting_structure": "a calculated one from the Alexandria database", "slab": {"atoms": 84, "thickness_A": 18.4, "surface_cell": {"a": 7.49, "b": 12.89, "gamma": 89.4}}}, "values": {"surface_energy_J_per_m2": 0.75, "ionisation_energy_eV": 5.55, "electron_affinity_eV": 3.87, "ionisation_energy_hse06_eV": 5.8, "electron_affinity_hse06_eV": 3.42, "gap_at_face_eV": 0.25, "empty_surface_states_below_conduction_bottom_eV": 1.42, "tensile_surface_stress_averaged_over_directions_N_per_m": -0.7, "outer_atoms_move_out_from_slab_middle_A": {"In": -0.42}}, "ground_state": {"method": "r²SCAN", "program": "dft", "energy_above_hull_meV_per_atom": 20, "magnetic_order": "none"}, "notes_on_the_results": {"notes": ["Another cut of this face, which the learned potential puts about as low or lower, wasn't calculated to the end or failed a check."]}, "run_times": {"this_property": ["The learned potential PET-OMat, first guess at the structure, which DFT may not use (14 atoms): 8 s on 4 vCPUs (Intel Xeon).", "The learned potential PET-OMat, screening and relaxations of candidate slabs, 4 runs (at most 128 atoms): from 50 s (1 face) to 3.9 min (12 faces) on 16 vCPUs, summing to 7.3 min.", "r²SCAN single point, 18 runs: from 11 s (56 atoms, 2 k-points, cell with vacuum) to 5.5 min (84 atoms, 32 k-points, cell with vacuum) on 16 vCPUs (AMD EPYC), summing to 23 min.", "r²SCAN single point, 4 runs: from 11 s (14 atoms, 36 k-points) to 34 s (56 atoms, 2 k-points, cell with vacuum) on 4 vCPUs (AMD EPYC), summing to 1.7 min.", "r²SCAN relaxation in a fixed cell, 6 runs (6 k-points, cell with vacuum): from 45 s (56 atoms, 7 steps) to 2.3 min (84 atoms, 8 steps) on 16 vCPUs (AMD EPYC), summing to 7.5 min.", "r²SCAN single point with band energies, 3 runs (84 atoms, cell with vacuum): from 1.8 min (12 k-points, bands at 17 k-points) to 2.2 min (6 k-points, bands at 17 k-points) on 16 vCPUs (AMD EPYC), summing to 6.0 min.", "r²SCAN single point with band energies (14 atoms, 3×3×3 k-mesh, bands at 1 k-point): 9 s on 4 vCPUs (AMD EPYC).", "HSE06 single point with band energies (14 atoms, 3×3×3 k-mesh, bands at 1 k-point): 13 s on 16 vCPUs (AMD EPYC).", "HSE06 single point, 3 runs (56 atoms, cell with vacuum): from 66 s (2 k-points) to 3.2 min (6 k-points) on 16 vCPUs (AMD EPYC), summing to 5.5 min.", "Together these used 13 vCPU-hours.", "These runs were for 4 cuts of its faces together."]}}